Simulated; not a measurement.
{"material": "amorphous As₈Se₉₂", "family": "selector and phase-change alloys", "design": {"base": "Se", "second": "As", "second_percent": 8, "third": null, "third_percent": 0, "fourth": null, "fourth_percent": 0}, "nominal_atomic_percent": {"As": 8.0, "Se": 92.0}, "method": "One cell of this glass, which learned potentials quenched from the melt and DFT then relaxed. One cell's values scatter about the glass's. The melts were cooled under a load, which was chosen to bring six trial glasses near their measured densities. So fast a quench leaves more disorder than a real glass has, and the composition may really crystallise or unmix. VASP then calculated the cells in r²SCAN+rVV10 at one k-point, without spin. A cell counts as relaxed if no force is over 0.15 eV/Å. A learned potential proposes how the ions follow a strain or a field, and directions in which it slides are pinned. That can leave one cell's modulus a fifth too high. The moduli are Voigt's averages, an upper bound. Neighbours are counted within 0.4 Å of the sum of their covalent radii but not across four-membered rings, and their means are over the atoms. The mean bond length averages each kind of bond's median. The formation energy is from the elements' crystals and molecules, whose runs had their own cutoff and k-meshes, with no correction. The electrons' responses are plain r²SCAN's. The spectrum is of independent electrons on a finer mesh, with the empty bands raised by HSE06's shift. Tauc's line is fitted where α is 100,000 to 400,000 per cm. The index is at 1550 nm, from that spectrum alone. The index leaves out the defects' absorption, below the Tauc gap or under 0.25 eV in r²SCAN. A nearly gapless cell's index can be a fifth from the others'.", "check_against_measurements": {"summary": "Against measurements on chalcogenide films and glasses, this method's mean error, and its root-mean-square error in a change, were: density 3% low and 4% (32 cases, and 1 with no value); Young's modulus 14% low and 20% (32 cases); index 7% high and 11% (18 cases); dielectric constant κ 4% high and 24% (8 cases, and 2 with no value); Tauc gap 22% low and 29% (27 cases). Over amorphous materials of all sorts, they were 1% high and 2% for 50 bond lengths, and 1% high and 13% for 53 coordination numbers. Between like materials the Tauc gap did no better than predicting no change. There were too few cases to judge dielectric constant κ. No formation energy or thermal conductivity was compared.", "properties": {"density": {"bar": "met", "least_change_taken_as_resolved": "10%"}, "Young's modulus": {"bar": "missed, with an error in a change of 20%, against a bar of 13% and 44% for predicting no change", "least_change_taken_as_resolved": "22%"}, "refractive index": {"bar": "missed, with an error in a change of 11%, against a bar of 3.5% and 22% for predicting no change", "least_change_taken_as_resolved": "13%"}, "mean bond length": {"bar": "missed, with an error in a change of 2.7% among films, against a bar of 2% and 22% for predicting no change", "least_change_taken_as_resolved": "4%"}, "mean coordination number": {"bar": "missed, with an error in a change of 13% (15% among films), against a bar of 10% and 69% for predicting no change", "least_change_taken_as_resolved": "17%"}}, "failed": {"Tauc gap, between like materials": "an error in a change of 29%, against a bar of 9% and 24% for predicting no change"}}, "atoms_in_the_cell": {"As": 8, "Se": 92}, "density_g_per_cm3": 4.141, "youngs_modulus_gpa": 10.762, "mean_coordination": 2.06, "mean_bond_length_angstrom": 2.366, "formation_energy_ev_per_atom": 0.077, "bulk_modulus_gpa": 10.123, "shear_modulus_gpa": 4.068, "failures": [], "structure_from_the_learned_potential": {"cubic_cell_side_angstrom": 14.539, "positions_angstrom": {"As": [[8.21, 13.986, 10.531], [1.109, 8.223, 5.9], [11.064, 0.558, 1.119], [1.402, 9.424, 12.976], [5.076, 2.635, 6.647], [3.12, 0.346, 8.812], [1.211, 2.478, 4.163], [1.827, 0.373, 12.294]], "Se": [[2.135, 0.926, 5.863], [8.672, 2.296, 7.963], [12.335, 14.12, 6.276], [3.671, 0.549, 1.096], [13.52, 10.966, 10.26], [5.212, 1.5, 8.778], [13.189, 0.696, 2.215], [9.724, 2.73, 11.361], [3.074, 12.294, 3.522], [8.724, 4.702, 10.63], [4.976, 5.382, 2.221], [6.689, 13.693, 14.323], [7.982, 9.501, 12.253], [2.18, 3.53, 0.13], [4.379, 0.794, 5.184], [4.896, 3.208, 3.369], [5.721, 6.519, 6.298], [2.541, 4.4, 4.374], [3.314, 9.201, 6.018], [1.384, 7.501, 3.625], [13.904, 3.137, 5.639], [4.331, 3.31, 11.695], [1.326, 5.306, 1.258], [14.134, 1.706, 0.332], [9.801, 12.569, 13.448], [1.163, 12.821, 13.298], [7.143, 5.414, 1.361], [9.261, 0.081, 8.413], [1.475, 2.044, 9.468], [6.027, 11.704, 9.27], [4.393, 13.35, 14.203], [7.357, 5.913, 4.8], [1.322, 5.986, 6.826], [9.769, 5.719, 13.904], [3.097, 9.724, 8.325], [9.366, 6.829, 5.711], [10.093, 3.522, 2.741], [10.44, 13.575, 11.377], [10.503, 1.847, 4.324], [12.473, 6.867, 8.373], [14.03, 9.043, 11.488], [14.128, 10.331, 8.039], [0.788, 5.581, 12.121], [11.156, 7.169, 12.713], [7.798, 5.56, 12.614], [2.01, 13.998, 2.308], [11.314, 4.614, 8.019], [5.623, 12.709, 7.165], [6.553, 5.334, 8.224], [10.812, 4.943, 5.782], [4.647, 8.295, 13.409], [0.768, 9.57, 2.656], [7.66, 1.456, 11.623], [9.936, 14.427, 3.133], [3.744, 14.145, 11.044], [11.651, 12.938, 0.257], [11.966, 4.609, 10.932], [12.837, 9.421, 0.52], [13.667, 1.333, 7.107], [12.24, 8.428, 2.574], [13.983, 3.674, 11.571], [0.227, 0.345, 10.502], [8.724, 12.102, 5.281], [2.978, 8.053, 11.79], [10.391, 9.588, 9.767], [10.545, 9.881, 3.288], [0.332, 6.488, 8.861], [2.384, 11.318, 11.926], [7.404, 2.31, 5.991], [12.382, 7.758, 6.323], [6.08, 10.839, 2.016], [12.245, 4.365, 2.126], [3.348, 4.602, 9.974], [7.191, 3.24, 0.45], [8.283, 8.641, 10.017], [7.055, 2.242, 2.541], [7.569, 9.261, 1.112], [5.828, 10.212, 12.636], [10.888, 9.251, 13.81], [0.005, 6.503, 14.058], [13.912, 12.699, 5.278], [10.279, 10.747, 6.349], [5.017, 6.232, 9.711], [7.159, 12.888, 1.975], [0.78, 12.091, 7.047], [8.653, 8.498, 3.043], [6.537, 11.259, 5.613], [4.16, 4.501, 13.678], [2.835, 10.494, 2.048], [5.35, 9.499, 8.876], [10.288, 11.6, 8.591], [12.611, 3.538, 0.003]]}}, "structure_relaxed_by_dft": {"cubic_cell_side_angstrom": 14.665, "positions_angstrom": {"As": [[8.011, 14.068, 10.759], [1.115, 8.214, 5.926], [11.175, 0.637, 1.064], [1.37, 9.651, 13.021], [5.044, 2.601, 6.762], [3.162, 0.314, 9.047], [1.032, 2.466, 4.372], [1.797, 0.489, 12.506]], "Se": [[2.072, 0.976, 6.097], [8.684, 2.128, 8.102], [12.286, 14.244, 6.312], [3.617, 0.574, 1.413], [13.633, 11.064, 10.254], [5.209, 1.556, 8.938], [13.282, 0.616, 2.237], [9.769, 2.58, 11.453], [3.163, 12.304, 3.669], [8.939, 4.657, 10.736], [5.243, 5.301, 2.264], [6.611, 13.968, 14.532], [7.986, 9.43, 12.259], [2.318, 3.775, 0.065], [4.267, 0.781, 5.327], [4.971, 3.144, 3.393], [5.949, 6.381, 6.221], [2.294, 4.405, 4.304], [3.327, 9.156, 6.148], [1.403, 7.548, 3.639], [13.885, 3.146, 5.91], [4.335, 3.557, 11.627], [1.396, 5.569, 1.104], [14.463, 1.659, 0.498], [9.62, 12.683, 13.685], [1.152, 13.051, 13.507], [7.347, 5.037, 1.315], [9.043, 14.527, 8.556], [1.468, 2.019, 9.534], [5.903, 11.84, 9.257], [4.323, 13.587, 14.496], [7.687, 5.829, 4.794], [1.25, 5.918, 6.77], [10.103, 5.883, 13.939], [3.063, 9.655, 8.462], [9.585, 6.898, 5.729], [10.408, 3.826, 2.705], [10.242, 13.504, 11.519], [10.59, 2.103, 4.278], [12.693, 6.902, 8.607], [14.199, 9.153, 11.427], [14.334, 10.481, 8.045], [0.797, 5.757, 12.11], [11.359, 7.368, 12.635], [8.099, 5.553, 12.734], [2.005, 14.044, 2.595], [11.293, 4.682, 8.181], [5.512, 12.719, 7.09], [6.764, 5.229, 8.163], [11.077, 5.05, 5.934], [4.681, 8.468, 13.422], [0.83, 9.613, 2.627], [7.621, 1.52, 11.745], [9.947, 0.151, 3.091], [3.817, 14.469, 11.351], [11.519, 13.05, 0.308], [12.113, 4.45, 11.145], [12.913, 9.655, 0.342], [13.569, 1.276, 7.289], [12.304, 8.552, 2.343], [14.2, 3.727, 11.704], [0.26, 0.364, 10.661], [8.76, 12.228, 5.322], [2.967, 8.284, 11.842], [10.437, 9.546, 9.766], [10.603, 9.905, 3.188], [0.449, 6.405, 8.908], [2.321, 11.6, 12.028], [7.4, 2.278, 6.142], [12.551, 7.8, 6.576], [6.176, 10.932, 1.95], [12.651, 4.438, 2.183], [3.583, 5.123, 10.028], [7.168, 2.766, 0.594], [8.295, 8.658, 10.003], [7.056, 2.123, 2.846], [7.639, 9.378, 0.958], [5.906, 10.356, 12.652], [11.033, 9.493, 13.639], [14.658, 6.688, 14.03], [13.933, 12.856, 5.327], [10.303, 10.833, 6.369], [5.554, 6.388, 9.767], [7.264, 12.97, 1.959], [0.735, 12.344, 7.061], [8.721, 8.536, 2.857], [6.598, 11.315, 5.612], [4.355, 4.575, 13.706], [2.893, 10.587, 2.08], [5.349, 9.574, 8.974], [10.338, 11.589, 8.644], [12.986, 3.497, 0.088]]}}, "run_times": ["melt and quench on a learned NEP in LAMMPS, and an anneal on PET-MAD-S 1.6, 6 runs (100 atoms): 980 to 1,199 s each on 4 vCPUs (AMD EPYC, Intel Xeon).", "r²SCAN+rVV10 relaxation in VASP, 6 runs (100 atoms): 389 to 2,600 s each on 16 vCPUs (AMD EPYC, Intel Xeon).", "r²SCAN response to a field in VASP, 4 runs (100 atoms): 1,420 to 2,636 s each on 16 vCPUs (AMD EPYC, Intel Xeon).", "r²SCAN+rVV10 force constants in VASP, 4 runs (100 atoms): 351 to 512 s each on 16 vCPUs (AMD EPYC).", "r²SCAN+rVV10 elastic constants in VASP, 6 runs (100 atoms): 729 to 1,267 s each on 16 vCPUs (AMD EPYC).", "HSE06 levels in VASP, 4 runs (100 atoms): 146 to 219 s each on 16 vCPUs (AMD EPYC).", "r²SCAN optical spectrum in VASP, 4 runs (100 atoms): 452 to 950 s each on 16 vCPUs (AMD EPYC, Intel Xeon)."]}